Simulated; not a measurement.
{"formula": "NiSnBr6", "space_group": "P-31c", "property": "relaxed structure and formation energy", "method": {"name": "r²SCAN+U+rVV10 (U = 2.4 eV on Ni)", "program": "dft", "known_error": "On oxides and halides with a U in our tests, it missed measured formation enthalpies by 0.03 eV per atom and volumes by 2% on average. Its competing phases and elements may have used any of our builds. Put on one zero, their energies agreed within 0.13 meV per atom in nine of ten, but about one magnetic run in fifty ended in another state."}, "notes": ["A learned potential took the relaxation's first steps, and DFT finished it. No distortion of lower symmetry was looked for, except any that an order of spins or orbitals brings, so the crystal may be unstable against one.", "The values with spin–orbit coupling rest on a further run, with no atom moved and the spins started along c. All the others leave it out.", "The hull is built from a list of measured and predicted phases of these elements, in the same method. Most of those were relaxed by a learned potential and then loosely by DFT, which in a few left the potential's cell as it was.", "The energies of the metals with a U, and of O₂, F₂ and Cl₂, each have a shift that is fitted to measured formation enthalpies.", "Through its 6 Br, Ni shares edges with 3 Sn. Through its 6 Br, Sn shares edges with 3 Ni.", "Our list of phases has no other structure of this formula, so none was compared.", "In our tests on five chlorides and bromides, the gap in r²SCAN with a U was up to 1.5 eV too narrow.", "With spin–orbit coupling a gap in r²SCAN+U+rVV10 is usually too narrow, so it needn't be nearer the real one than the gap without.", "r²SCAN+U+rVV10 can choose the wrong magnetic order, or give one to a crystal that really has none."], "structure": {"cell": {"a": 6.502, "c": 12.394}, "sites": [["Ni", "2a", 0, 0, 0.25], ["Sn", "2c", "1/3", "2/3", 0.25], ["Br", "12i", 0.0118, 0.3261, 0.1296]], "relaxed_in": "r²SCAN+U+rVV10 (U = 2.4 eV on Ni)", "before_relaxation": {"source": "a calculated one, made by putting other elements into a structure from the Materials Project or the Crystallography Open Database and relaxing it with the learned potential PET-OMat", "space_group": "P-31c", "cell": {"a": 6.65, "c": 14.414}, "sites": [["Ni", "2a", 0, 0, 0.25], ["Sn", "2c", "1/3", "2/3", 0.25], ["Br", "12i", 0.0194, 0.3221, 0.146]]}}, "values": {"formation_energy_eV_per_atom": -0.722, "energy_above_hull_meV_per_atom": 0, "band_gap_eV": 2.3, "gap_is_direct": true, "least_direct_gap_eV": 2.3, "density_g_per_cm3": 4.81, "volume_Å3_per_atom": 28.36, "magnetic_order": "antiferromagnetic", "kind_of_order_is_decided_in_this_method": true, "net_moment_μB_per_formula_unit": 0.0, "formation_energy_with_spin_orbit_eV_per_atom": -0.718, "band_gap_with_spin_orbit_eV": 2.19, "dimensions_of_bonding": 2, "is_polar": false, "nearest_neighbours_Å": {"Ni–Br": 2.56, "Sn–Br": 2.62}, "neighbours": {"Ni": "6 Br at 2.56 Å [NiBr₆ octahedron]", "Sn": "6 Br at 2.62 Å [SnBr₆ octahedron, angles 86 to 93°]", "Br": "1 Ni at 2.56 Å and 1 Sn at 2.62 Å (Ni–Br–Sn 93°)"}, "shortest_distances_of_other_pairs_Å": {"Ni–Sn": 3.75}, "lowest_mixture_of_other_formulas": [{"formula": "SnBr4", "space_group": "P2_1/c", "share_of_atoms": 0.625, "formation_energy_eV_per_atom": -0.744, "structure_is_from": "the Materials Project"}, {"formula": "NiBr2", "space_group": "R-3m", "share_of_atoms": 0.375, "formation_energy_eV_per_atom": -0.666, "structure_is_from": "the Materials Project"}], "energy_above_that_mixture_meV_per_atom": -7}, "notes_on_the_results": {"notes": ["The strongest bonds, judged by their lengths, form layers, and the shortest contact between those is Br–Br at 3.83 Å.", "The formation energy is relative to Ni's fitted energy, grey Sn and solid Br₂.", "Occupations of the d shells' natural orbitals, out of 1 for each spin, with U = 2.4 eV on Ni: Ni, majority 1.00 × 5 and minority 1.00 × 2, 0.99, 0.20 × 2.", "The band gap is direct, at Γ. The valence bands are as high at a point near k = (0.09, 0.09, 0.06), to within 0.01 eV. Here k is in the reciprocal axes of the conventional cell."]}, "run_times": {"relaxation_and_ground_state": ["The learned potential PET-OMat, first guess at the structure, which DFT may not use (16 atoms): 17 s on 4 vCPUs (AMD EPYC).", "r²SCAN+U+rVV10 single point, 5 runs (16 atoms): from 11 s (18 k-points, light settings) to 22 s (32 k-points, spin-polarised) on 4 vCPUs (Intel Xeon), summing to 90 s.", "r²SCAN+U+rVV10 single point, 10 runs (spin-polarised, light settings): from 7 s (16 atoms, 48 k-points) to 28 s (32 atoms, 24 k-points) on 16 vCPUs (Intel Xeon), summing to 2.8 min.", "r²SCAN+U+rVV10 relaxation, 4 runs (16 atoms, spin-polarised): from 10 s (32 k-points, 2 steps) to 20 s (32 k-points, 7 steps) on 16 vCPUs (Intel Xeon), summing to 65 s.", "r²SCAN+U+rVV10 single point with band energies, 3 runs (16 atoms, spin-polarised): from 10 s (18 k-points, bands at 10 k-points) to 42 s (108 k-points, bands at 30 k-points) on 16 vCPUs (Intel Xeon), summing to 79 s.", "r²SCAN+U+rVV10+SOC single point with band energies, 2 runs (16 atoms, 18 k-points): 33 s (with a search for the band edges over many further k-points) and 42 s (bands at 10 k-points) on 16 vCPUs (Intel Xeon).", "Together these used 1.8 vCPU-hours."]}}